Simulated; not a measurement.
{"formula": "Ta2O5", "space_group": "C2/c", "property": "point defect", "of": {"defect": "Pt on Ta's site"}, "method": {"name": "r²SCAN supercell at one k-point, searched from several starting structures in PBEsol, relaxed in VASP, given its energies by single points in our DFT code, corrected for its size, and set against HSE06's band edges, with VASP's changes of energy in a larger supercell of 168 atoms", "program": "VASP 6.6.1 for the supercells' structures, with our DFT code for their energies, our DFT code for the band edges and the permittivity, and pydefect 0.10.1 for the correction", "known_error": "Twenty-nine levels of Ti to Cu, nearly all in tetrahedral semiconductors, were 0.2 eV from measured ones on average, but both in gaps of over 3.5 eV were 0.8 too high; formation energies were 0.5 eV off for Schottky and Frenkel pairs, nearly all in halides, and a like calculation of neutral oxygen vacancies was 0.8 eV off; those tests had no larger supercell and no 4d or 5d guest. All those tests but the oxygen vacancies' had VASP's energies for the supercells, and not our DFT code's. The cells weren't relaxed again in our DFT code, which would usually change the energies only slightly. A capture's relaxation and emission peak are more sensitive to that."}, "notes": ["Charges from +3 to −3 were calculated, in a supercell of 70 atoms whose images lie 9.7 Å apart. There, at one mean-value k-point, away from Γ, VASP relaxed 71 defect structures with PBEsol, and then, with r²SCAN, the best at each charge that the defect held. A relaxation stops, often at its first step in the second functional, once it is predicted to gain under 4 meV more in the first or 8 meV in the second, and that gain is counted. One that runs out of steps may have up to 50 meV left. The size correction (after Kumagai and Oba) uses a static permittivity of 20 to 47 by axis.", "Where Pt has a partly filled d or f shell, its levels are less sure, since r²SCAN misplaces such a shell.", "Spin–orbit coupling is left out, though it is strong in the 5d shell of Pt, so any level or spin that involves that shell is less sure.", "The remaining notes are on the crystal's structure and ground state.", "In a wide-gap oxide of Ti, V, Nb, Ta, Mo or W, the gap in r²SCAN is typically 0 to 15% below the measured edge of absorption, by our tests."], "caution": "Some of these results are doubtful; see the notes after them.", "structure": {"cell": {"a": 12.82, "b": 4.867, "c": 5.534, "beta": 103.83}, "sites": [["Ta", "8f", 0.1403, 0.2463, 0.2653], ["O", "4e", 0, 0.1032, 0.25], ["O", "8f", 0.1103, 0.4452, 0.975], ["O", "8f", 0.2049, 0.0707, 0.6276]], "relaxed_in": "r²SCAN", "starting_structure": "a calculated one from the Open Quantum Materials Database"}, "values": {"host_band_gap_eV": 4.69, "stable_charges": null, "transition_levels": [{"charges": "+2/+1", "above_valence_band_eV": null, "below_conduction_band_eV": null}, {"charges": "+1/0", "above_valence_band_eV": null, "below_conduction_band_eV": null}, {"charges": "0/-1", "above_valence_band_eV": 1.56, "below_conduction_band_eV": 3.13}, {"charges": "-1/-2", "above_valence_band_eV": 3.71, "below_conduction_band_eV": 0.98}, {"charges": "-2/-3", "above_valence_band_eV": 3.95, "below_conduction_band_eV": 0.75}], "formation_energy_with_fermi_level_at_valence_band_top_eV": {"+2": null, "+1": null, "0": null, "-1": 3.81, "-2": 7.53, "-3": 11.48}, "formation_energy_with_fermi_level_in_mid_gap_eV": 1.47, "growth_for_these_energies": {"favours_the_defect": "most", "chemical_potentials_from_elements_at_0_K_eV": {"Pt": 0.0, "Ta": -8.07}, "in_equilibrium_with": ["O₂ gas at 1000 K and 1 bar", "elemental Pt"]}, "unpaired_electrons": {"+2": 3, "+1": 2, "0": null, "-1": 0, "-2": 1, "-3": 0}}, "ground_state": {"method": "r²SCAN", "program": "our DFT code", "energy_above_hull_meV_per_atom": 0, "magnetic_order": "none"}, "notes_on_the_results": {"notes": ["Aligned by the mean electrostatic potential, HSE06's valence-band top lies 0.72 eV below r²SCAN's, and its conduction-band bottom 0.33 eV above r²SCAN's, whose gap is 3.64 eV with the supercell's settings. These values leave out spin–orbit coupling, which narrows the ground state's gap by 0.04 eV. Unless it is said below, a deep level stays put while those edges move, so its depth changes by that edge's shift.", "The formation energies and levels are from single points in our DFT code with r²SCAN, at the same k-point, on the structures that VASP relaxed: the perfect cell's and the defect's at charges of +3, +2, +1, 0, −1, −2 and −3, and also as the trapped hole distorts it. The elements' energies are our DFT code's too, as the chemical potentials are. The structures, the spins, the orbitals that decide which states count, the changes in the larger supercell and the relaxation that follows a capture are VASP's. So are r²SCAN's own gap and band edges above.", "With r²SCAN, VASP also relaxed the states that are stable or nearly so in a larger supercell, of 168 atoms whose images lie 12.8 Å apart, and corrected them likewise. That changed their energies by +0.05 eV at +3, +0.11 eV at +2, +0.04 eV at +1, +0.02 eV at 0, +0.04 eV at −1, +0.10 eV at −2 and +0.24 eV at −3. The results include those changes, while the structures, the relaxation that follows a capture and any other state's energy are the first cell's. Counting from the valence-band top, the first cell alone gave (+2/+1) at 0.98 eV; (+1/0) at 1.21 eV; (0/−1) at 1.54 eV; (−1/−2) at 3.65 eV; (−2/−3) at 3.81 eV. Not all of that is settled. A still larger cell might move (−2/−3) by up to as much again, either way.", "At a charge of −1, it has 6 O at 1.96 to 2.05 Å, where Ta had 6 O at 1.84 to 2.15 Å. At a charge of −2, with one unpaired electron and 63% of the atoms' spin on one Pt, it has 6 O at 1.97 to 2.24 Å, where Ta had 6 O at 1.84 to 2.15 Å. At a charge of 0, with one unpaired electron and 75% of the atoms' spin on one O and one Pt, it has 6 O at 1.90 to 2.03 Å, where Ta had 6 O at 1.84 to 2.15 Å. At a charge of +1, with two unpaired electrons and 66% of the atoms' spin on one O and one Pt, it has 6 O at 1.85 to 2.02 Å, where Ta had 6 O at 1.84 to 2.15 Å. At a charge of −3, it has 4 O at 1.98 to 2.05 Å, where Ta had 6 O at 1.84 to 2.15 Å (of which 2 O are now 2.46 to 2.58 Å away), and lies 0.3 Å off the site.", "This method gives each carrier all of its band edge's move from r²SCAN to HSE06, or none of it, though a carrier may really take a part. Carriers that several atoms near the defect share, or that spread widely only in the larger supercell, are given none, which may leave the calculated state too low at a charge of +3, +2, +1 and 0. Carriers in a wide orbital are given all of it, which raises the calculated state by 0.7 eV at a charge of +3, and may be too much. So the energy at a charge of +3, +2 or +1 turns on that, and isn't settled. That leaves the list of stable charges and the levels (+2/+1) and (+1/0) unsettled.", "These numbers aren't settled, and are only for information. With the Fermi level at the valence-band top, the formation energy came out at 0.39 eV at a charge of +3, 0.17 eV at +2 and 1.08 eV at +1. Counted from the valence-band top, the runs put the level (+2/+1) at 0.91 eV and the level (+1/0) at 1.18 eV.", "O₂ is taken as no richer than at 1000 K and 1 bar, and all else is at 0 K. With the Fermi level near enough to the conduction-band bottom its energy is below zero, so it would form until it had pushed the Fermi level back.", "The charge −2 is stable by only 0.12 eV, which is within this method's error, so it may not be stable at all. Its structure at a charge of +2 isn't described here, and may differ by bonds that are broken or made. Each charge's spin was chosen at a k-point that splits degenerate levels, and in PBEsol unless another came close there, so a higher one may be the true one. Only the nearest neighbours are listed, so longer bonds may be left out. In such a compound of Ta, HSE06's gap may be too wide as well as too narrow, and the levels' depths err with it. The edges' error also passes into the formation energies of charged states, and of those with a shallow or localised carrier.", "At some charges this defect may be lower with a carrier that traps itself beside it, since such a trap wasn't sought at every charge. So the values that this is likeliest to change aren't given, and the others are for the structures that were found."]}, "run_times": {"this_property": ["Our DFT code, r²SCAN single point, 10 runs: from 4 s (14 atoms, 60 k-points) to 83 s (70 atoms, 1 k-point, spin-polarised, charged cell) on 4 vCPUs, summing to 6.9 min.", "Our DFT code, HSE06 single point with band energies (14 atoms, 36 k-points, bands at 7 k-points): 61 s on 16 vCPUs (AMD EPYC).", "Our DFT code, r²SCAN single point with band energies, 2 runs (14 atoms, 120 k-points): 8 s (bands at 4 k-points) and 30 s (bands at 15 k-points) on 4 vCPUs.", "Our DFT code, r²SCAN DFPT Γ-point phonons, permittivity and Born charges with their ground state (14 atoms, 60 k-points, further k-points of its own for the field's response): 23 s on 16 vCPUs (AMD EPYC).", "pydefect, finite-size charge corrections, 92 runs: 1 to 5 s each on 4 vCPUs, summing to 3.6 min.", "Its runs, timed or not, include those on the perfect crystal, and any on an element, but not those behind its hull of competing phases."]}}